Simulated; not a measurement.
{"material": "amorphous Ge₂₄As₁₀Te₄₂Se₂₄", "nominal_atomic_percent": {"As": 10.0, "Ge": 24.0, "Se": 24.0, "Te": 42.0}, "how_its_cells_were_made": "A learned potential (a NEP) cooled 6 melts of about 100 atoms (starting temperature 1200 K) at 0.7 K/ps, under 0.3 GPa, and another, PET-MAD, annealed them. VASP, in r²SCAN+rVV10 without spin, then relaxed each glass's atoms and volume at 0 K. The melts were cooled under a load, which was chosen to bring six trial glasses near their measured densities. So fast a quench leaves more disorder than a real glass has, and the composition may really crystallise or unmix.", "cell": "Number 3 of 6. One cell's values scatter about the glass's.", "atoms_in_the_cell": {"As": 10, "Ge": 24, "Se": 24, "Te": 42}, "structure": {"method": "A learned potential's quench, last relaxed in r²SCAN+rVV10 by our DFT code.", "cubic_cell_side_angstrom": 14.811, "positions_angstrom": {"As": [[2.7, 13.59, 11.18], [3.34, 5.59, 11.79], [10.29, 12.36, 11.85], [6.97, 5.13, 2.21], [14.53, 1.4, 6.85], [2.94, 14.73, 5.46], [9.73, 9.87, 2.22], [11.85, 10.92, 13.15], [3.84, 0.65, 12.35], [8.22, 8.4, 3.66]], "Ge": [[0.92, 13.28, 5.46], [9.79, 0.42, 5.16], [10.38, 9.11, 9.66], [2.51, 9.46, 12.01], [12.32, 4.52, 12.98], [13.13, 3.5, 2.62], [0.77, 11.27, 0.08], [0.2, 14.35, 8.52], [14.09, 6.2, 0.84], [4.35, 4.25, 4.61], [11.67, 5.61, 9.19], [9.36, 2.5, 12.91], [2.78, 12.23, 2.82], [11.85, 3.65, 6.05], [6.93, 4.28, 10.45], [4.4, 9.31, 8.75], [2.57, 6.85, 6.19], [13.65, 6.86, 6.2], [2.31, 14.18, 1.4], [6.73, 0.9, 9.91], [11.8, 12.3, 9.93], [9.11, 12.0, 3.34], [10.0, 10.92, 6.59], [4.82, 12.47, 10.62]], "Se": [[0.31, 13.68, 0.25], [4.25, 3.57, 6.89], [4.99, 11.62, 8.4], [10.42, 6.95, 10.71], [2.68, 5.84, 4.04], [10.35, 5.02, 7.29], [0.76, 11.59, 3.86], [13.63, 6.8, 8.58], [10.9, 13.49, 3.75], [9.4, 8.81, 7.53], [0.72, 8.33, 6.02], [14.0, 0.03, 4.94], [6.66, 13.84, 11.43], [12.07, 5.55, 1.88], [13.95, 4.61, 5.33], [5.14, 2.7, 10.16], [0.67, 10.86, 12.54], [8.84, 6.6, 2.19], [6.51, 5.29, 4.56], [12.3, 1.83, 7.56], [10.02, 4.68, 13.59], [12.57, 10.05, 9.57], [0.35, 12.24, 7.49], [7.99, 11.48, 5.41]], "Te": [[5.74, 8.93, 2.83], [3.19, 10.59, 0.91], [9.43, 14.34, 0.17], [0.88, 4.18, 0.84], [11.66, 12.37, 0.5], [6.88, 6.06, 8.6], [8.93, 2.45, 10.22], [8.65, 10.72, 10.77], [6.74, 14.8, 7.5], [12.46, 3.5, 10.57], [7.37, 0.64, 3.96], [6.05, 8.12, 10.42], [6.86, 5.34, 12.9], [13.61, 14.06, 10.65], [4.37, 2.48, 2.64], [12.04, 10.52, 4.97], [10.39, 8.81, 13.76], [4.96, 10.46, 12.32], [2.64, 0.32, 9.08], [2.2, 4.98, 7.89], [7.07, 2.47, 6.31], [5.27, 6.84, 1.09], [7.42, 1.69, 14.33], [1.38, 3.9, 11.26], [10.56, 2.87, 3.95], [1.91, 1.38, 3.31], [0.61, 7.98, 2.08], [4.63, 8.46, 6.31], [11.34, 0.85, 13.11], [8.26, 10.08, 0.09], [4.6, 13.06, 4.44], [13.46, 6.82, 13.17], [1.5, 1.72, 12.91], [4.43, 14.69, 14.8], [10.5, 13.14, 7.87], [11.84, 7.83, 4.63], [2.46, 7.37, 13.55], [7.31, 13.21, 1.91], [1.92, 9.04, 9.54], [13.65, 10.01, 1.39], [13.4, 2.6, 14.53], [4.52, 4.14, 13.62]]}}, "density": {"method": "The volume that VASP's r²SCAN+rVV10 gave after the learned potential's quench.", "known_error": "It was about 4% under the measured density in 32 chalcogenide glasses and films.", "g_per_cm3": 4.98}, "thermal_conductivity": {"method": "Calculated by the harmonic theory of Allen and Feldman, in r²SCAN+rVV10 without spin, by our plane-wave PAW DFT code. That relaxed the cell's atoms again at its volume, to 0.003 eV/Å, and found its force constants by perturbation theory, at 300 eV and Γ. They were interpolated to 4×4×4 wavevectors, with the long-ranged forces of the Born charges. A mode's diffusivity sums its couplings to the others by the heat flux, and we gave that sum's delta function a Gaussian's standard deviation of 0.33 meV, which is four spacings of the lower half of the modes. The modes have Bose–Einstein statistics, and the structure is frozen at every temperature. Anharmonicity, the long free paths of sound waves, any electrons' heat and a film's interfaces are left out.", "known_error": "It usually reads low, and it failed its check on changes. For about 35 chalcogenide glasses and films at room temperature, it gave a median of about 0.75 of the measured value, and 0.6 to 1.15 for eight in ten. Most bulk selenides read about 0.7, as did Ge₂Sb₂Te₅, the best-measured film, while one laboratory's films and two Te-rich glasses mostly read high. It followed the changes among bulk Ge–Ga–Se glasses, but among like tellurides it did worse than assuming none. Other temperatures are unchecked, and many such glasses soften or crystallise below 600 K.", "at_300_k_w_per_m_k": 0.131, "along_x_y_and_z_at_300_k_w_per_m_k": [0.107, 0.151, 0.135], "by_temperature_w_per_m_k": {"100 K": 0.122, "150 K": 0.127, "200 K": 0.129, "250 K": 0.13, "300 K": 0.131, "400 K": 0.132, "500 K": 0.132, "600 K": 0.132}}, "dielectric_response": {"method": "Perturbation theory in r²SCAN+rVV10 by our DFT code, on one shifted k-point, with the ions' part from the harmonic modes at Γ. One soft mode can dominate that part in a cell.", "known_error": "These weren't checked against measurements, and defect levels in a quenched cell's gap can inflate them. In 99 chalcogenide cells the electronic constant was a median 6% above that of a method in VASP, and the static one 9%. In this cell, the program warned that the k-points may be too few for this response.", "electronic_dielectric_constant": 11.3, "static_dielectric_constant": 18.5, "mean_born_charges_e": {"As": 0.64, "Ge": 2.3, "Se": -1.46, "Te": -0.63}}, "run_times": ["r²SCAN+rVV10 relaxation, perturbation theory with a field and Allen–Feldman sums in our DFT code (100 atoms): 2,883 s on 16 vCPUs (AMD EPYC)."]}